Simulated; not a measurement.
{"formula": "SrHfBi2", "space_group": "R-3m", "property": "optical response and colour of a metal", "method": {"name": "r²SCAN+rVV10", "program": "dft", "known_error": "In our tests on 21 metals, its reflectance near 633 nm missed the measured one by 4 percentage points in the median, but by 19 to 28 in copper, TiN and AuAl₂, and in an earlier test by 38 in VN."}, "notes": ["The spectrum is that of independent particles, without local fields or spin–orbit coupling. The free electrons' damping isn't calculated, but taken as 0.1 eV. The transitions between bands are smeared by 0.1 eV, and their lifetimes, which would smooth peaks and dips, are left out.", "A reflectance is a flat surface's at normal incidence, and the colour is that of its mirror reflection in daylight. They and ε are means over polarisations. The film is free-standing and has that mean ε, and the sunlight is AM1.5G. The sphere is far smaller than the wavelength, and a value for a range is a mean over photon energy. The dip is the lowest clear local minimum from 390 to 750 nm, and its place is only rough.", "The lowest plasmon is taken as the first energy at which ε₁ rises through zero with an ε₂ under 2, or under 5 if that zero is sharp. The strongest peak of energy loss can lie far higher. Over 8 eV ε₁ often grazes zero, so the plasmon can be many eV wide, and another zero could have counted. Its energy hasn't been tested against measurement."], "values": {"unscreened_plasma_energy_of_free_electrons_eV": 2.28, "least_unscreened_plasma_energy_over_polarisations_eV": 1.86, "polarisation_of_plasmon_and_onset": "across c", "lowest_plasmon_eV": 12.07, "interband_onset_eV": null, "reflectance_percent": {"450 nm": 39, "550 nm": 33, "633 nm": 42, "650 nm": 46}, "permittivity_at_633_nm": {"ε1": 2.0, "ε2": 9.3}, "dip_in_reflectance": {"wavelength_nm": 560, "reflectance_percent": 33}, "interband_ε2": {"0.5 eV": 4.6, "0.75 eV": 7.7, "1 eV": 23, "1.25 eV": 23, "1.5 eV": 20, "2 eV": 8.8, "3 eV": 12, "5 eV": 10}, "colour_CIELAB": {"L*": 66, "a*": 8, "b*": -4, "C*": 9}, "sunlight_absorbed_by_an_opaque_piece_percent": 56, "daylight_through_a_10_nm_film_percent": 44, "width_of_hyperbolic_range_eV": 0.0, "absorption_of_a_small_sphere_in_water_um2_per_um3": {"400 to 700 nm": 15, "700 to 1350 nm": 4.9}, "mean_interband_ε2_from_800_to_2500_nm": 17}, "structure": {"cell": {"a": 4.354, "c": 22.96}, "sites": [["Sr", "3a", 0, 0, 0], ["Hf", "3b", 0, 0, 0.5], ["Bi", "6c", 0, 0, 0.2383]], "relaxed_in": "r²SCAN+rVV10", "starting_structure": "a calculated one from the Alexandria database"}, "ground_state": {"method": "r²SCAN+rVV10", "program": "dft", "energy_above_hull_meV_per_atom": 0, "magnetic_order": "none"}, "notes_on_the_results": {"notes": ["The free electrons' plasma energy is 2.28 eV (2.5 across c and 1.9 along c). The plasmon is given for light polarised across c, where the crystal conducts best. That polarisation's ε₁ first rises through zero at 0.50 eV, but with an ε₂ of 11 that is too damped to count as a plasmon. The lowest zero that is sharp, or has little loss, is the plasmon at 12.07 eV.", "Up to 8 eV, the mean ε₂ of the transitions between bands has local peaks of 23 at 1.2 eV, 13 at 2.9 eV and 13 at 4.2 eV. For light polarised across c, the ε₂ of the transitions between bands is already over 1 at 0.3 eV, the lowest energy that is looked at, so no onset is given. A clear window, in which it stays under 1 just above the plasmon, is looked for only where the plasmon lies under 5 eV.", "At 633 nm, by axis, ε is −1.8 + 9.1i across c and 9.6 + 9.8i along c. Depending on the polarisation, it reflects 45% across c and 37% along c, a contrast of 9 points by the unrounded values.", "Between 0.5 and 5 eV, a small sphere of it in water absorbs with its most prominent peak at 2.01 eV, where its cross-section for each volume is 18 μm² per μm³ and ε is −0.56 + 8.2i for the polarisation that absorbs most. By 5 eV that cross-section has risen further, to 49. The sphere's plasmon needs ε₁ near −3.5 and a small ε₂.", "From 4.56 eV to 5.25 eV, ε₁ is negative for one polarisation and positive for another, and that is the widest of several such stretches. But to count as hyperbolic it has to be larger in size than ε₂ in both, and no such range is 0.05 eV wide. Within that stretch it comes nearest at 4.96 eV, where ε is −1.7 + 11i across c and 0.71 + 9.3i along c.", "The remaining notes are on the crystal's structure and ground state.", "Spin–orbit coupling takes the ground state's density of states at the Fermi level from 0.18 to 0.23 per eV per atom."]}, "run_times": {"this_property": ["r²SCAN+rVV10 single point with independent-particle optics (4 atoms, 500 k-points, 79 bands, k·p interpolation between the k-points): 35 s on 4 vCPUs (AMD EPYC)."]}}